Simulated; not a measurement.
{"series": "on β-Si₃N₄(0001) with 6.0 NH₂ and 6.0 NH per nm²: first GaL₃ binds at N–H and loses L as HL; and in this step N₂H₄ replaces the grafted group's L with NHNH₂, releasing HL", "what_changes": "the ligand L", "about": "These values are gathered from the members' own records, and the series may have further members that aren't given here. A pair of members is compared in the methods that have both. The methods disagree on it if two put it in opposite orders, each by more than any stated margin, and it's otherwise too close to tell if one is within that margin. Signs are counted likewise. A percentage is null where the mean size is within the margin. Agreement between methods doesn't show that they're right.", "quantities": [{"quantity": "the barrier from the lowest earlier minimum on the surface to the saddle, in eV", "methods_and_checks": ["Plane-wave PAW DFT on slabs in VASP 6.6.1, with no zero-point terms. A learned potential proposed the structures, r²SCAN+rVV10 converged them, and any other method is a single point on those. This sort of step missed our check against measurements. Against 4 measured apparent activation energies, of silanes with silica's OH and of water with Al–CH₃, with zero-point terms added, r²SCAN+rVV10 was off by 0.27 eV on average (31% of their mean size), and too low in 2. On the same structures the error was 0.26 eV (30%) in HSE06-D3(BJ), 0.28 eV (33%) in rev-vdW-DF2, 0.48 eV (56%) in RPBE. Of 5 differences over 0.3 eV between those cases, r²SCAN+rVV10 had the right sign in 3, and was off by 0.45 eV (55%) on average. One reference was measured in supercritical CO₂, and one is our slope through two measured rates. No barrier of a metal precursor, or on a nitride, was checked. As a rough test of energies, one molecule's ligand exchanges in r²SCAN+rVV10 released this share of a whole cycle's measured heat, which includes the film's condensation: 72% for Al₂O₃. These checks, and any counts of repeated searches, are from calculations in our DFT code, another code. On our DFT code's structures for 81 cases, VASP's barriers and energies differed from that code's by a mean 0.016 eV in r²SCAN+rVV10 (1.4% of their mean size), by 0.009 eV or less in HSE06-D3(BJ) and RPBE (under 1%), and by 0.031 eV in rev-vdW-DF2 (3%). In the 38 quickest of 64 cases that were repeated whole, r²SCAN+rVV10's values differed by a median 0.013 eV (1%). But three of those searches ended with another path or site, and had values up to fourfold, or 1.5 eV, apart. RPBE has no dispersion term, so can put a state that dispersion binds, as it does a large adsorbed molecule, far too high. The methods' agreement is therefore also counted without it. A value “on a cluster” is a hybrid's on the slab, corrected to the named method on a cluster that is cut from it, and so isn't independent of that hybrid's."], "members": [{"member": "Et", "r²SCAN+rVV10": 1.71, "CCSD(T) on a cluster": 1.92, "HSE06-D3(BJ)": 1.77, "rev-vdW-DF2": 1.66, "RPBE": 1.62, "ωB97M-V on a cluster": 1.89}, {"member": "Me", "r²SCAN+rVV10": 1.49, "HSE06-D3(BJ)": 1.57, "rev-vdW-DF2": 1.46, "RPBE": 1.63, "ωB97M-V on a cluster": 1.69}], "agreement": {"margin": 0.03, "all methods but CCSD(T) on a cluster and RPBE and ωB97M-V on a cluster": {"on_each_member's_sign": {"agree": 2, "disagree": 0}, "on_each_pair's_order": {"agree": 1, "disagree": 0}}, "all methods": {"on_each_member's_sign": {"agree": 2, "disagree": 0}, "on_each_pair's_order": {"agree": 0, "disagree": 0, "too_close_to_tell": 1}}, "HSE06-D3(BJ) against r²SCAN+rVV10": {"on_each_member's_sign": {"agree": 2, "disagree": 0}, "on_each_pair's_order": {"agree": 1, "disagree": 0}, "mean_difference": 0.07, "mean_absolute_difference_as_percent_of_the_mean_size": 4.4, "mean_absolute_difference_in_changes_between_members_as_percent_of_their_mean_size": 9.1}, "rev-vdW-DF2 against r²SCAN+rVV10": {"on_each_member's_sign": {"agree": 2, "disagree": 0}, "on_each_pair's_order": {"agree": 1, "disagree": 0}, "mean_difference": -0.04, "mean_absolute_difference_as_percent_of_the_mean_size": 2.5, "mean_absolute_difference_in_changes_between_members_as_percent_of_their_mean_size": 9.1}, "RPBE against r²SCAN+rVV10": {"on_each_member's_sign": {"agree": 2, "disagree": 0}, "on_each_pair's_order": {"agree": 0, "disagree": 0, "too_close_to_tell": 1}, "mean_difference": 0.025, "mean_absolute_difference_as_percent_of_the_mean_size": 7.2, "mean_absolute_difference_in_changes_between_members_as_percent_of_their_mean_size": 104.5}, "ωB97M-V on a cluster against r²SCAN+rVV10": {"on_each_member's_sign": {"agree": 2, "disagree": 0}, "on_each_pair's_order": {"agree": 1, "disagree": 0}, "mean_difference": 0.19, "mean_absolute_difference_as_percent_of_the_mean_size": 11.9, "mean_absolute_difference_in_changes_between_members_as_percent_of_their_mean_size": 9.1}}}, {"quantity": "the largest rise on the whole way from the reactants to the products, any desorption included, in eV", "methods_and_checks": ["Plane-wave PAW DFT on slabs in VASP 6.6.1, with no zero-point terms. A learned potential proposed the structures, r²SCAN+rVV10 converged them, and any other method is a single point on those. This sort of step missed our check against measurements. Against 4 measured apparent activation energies, of silanes with silica's OH and of water with Al–CH₃, with zero-point terms added, r²SCAN+rVV10 was off by 0.27 eV on average (31% of their mean size), and too low in 2. On the same structures the error was 0.26 eV (30%) in HSE06-D3(BJ), 0.28 eV (33%) in rev-vdW-DF2, 0.48 eV (56%) in RPBE. Of 5 differences over 0.3 eV between those cases, r²SCAN+rVV10 had the right sign in 3, and was off by 0.45 eV (55%) on average. One reference was measured in supercritical CO₂, and one is our slope through two measured rates. No barrier of a metal precursor, or on a nitride, was checked. As a rough test of energies, one molecule's ligand exchanges in r²SCAN+rVV10 released this share of a whole cycle's measured heat, which includes the film's condensation: 72% for Al₂O₃. These checks, and any counts of repeated searches, are from calculations in our DFT code, another code. On our DFT code's structures for 81 cases, VASP's barriers and energies differed from that code's by a mean 0.016 eV in r²SCAN+rVV10 (1.4% of their mean size), by 0.009 eV or less in HSE06-D3(BJ) and RPBE (under 1%), and by 0.031 eV in rev-vdW-DF2 (3%). In the 38 quickest of 64 cases that were repeated whole, r²SCAN+rVV10's values differed by a median 0.013 eV (1%). But three of those searches ended with another path or site, and had values up to fourfold, or 1.5 eV, apart. RPBE has no dispersion term, so can put a state that dispersion binds, as it does a large adsorbed molecule, far too high. The methods' agreement is therefore also counted without it. A value “on a cluster” is a hybrid's on the slab, corrected to the named method on a cluster that is cut from it, and so isn't independent of that hybrid's."], "members": [{"member": "Et", "r²SCAN+rVV10": 1.71, "CCSD(T) on a cluster": 1.92, "HSE06-D3(BJ)": 1.77, "rev-vdW-DF2": 1.66, "RPBE": 1.62, "ωB97M-V on a cluster": 1.89}, {"member": "Me", "r²SCAN+rVV10": 1.49, "HSE06-D3(BJ)": 1.57, "rev-vdW-DF2": 1.46, "RPBE": 1.63, "ωB97M-V on a cluster": 1.69}], "agreement": {"margin": 0.03, "all methods but CCSD(T) on a cluster and RPBE and ωB97M-V on a cluster": {"on_each_member's_sign": {"agree": 2, "disagree": 0}, "on_each_pair's_order": {"agree": 1, "disagree": 0}}, "all methods": {"on_each_member's_sign": {"agree": 2, "disagree": 0}, "on_each_pair's_order": {"agree": 0, "disagree": 0, "too_close_to_tell": 1}}, "HSE06-D3(BJ) against r²SCAN+rVV10": {"on_each_member's_sign": {"agree": 2, "disagree": 0}, "on_each_pair's_order": {"agree": 1, "disagree": 0}, "mean_difference": 0.07, "mean_absolute_difference_as_percent_of_the_mean_size": 4.4, "mean_absolute_difference_in_changes_between_members_as_percent_of_their_mean_size": 9.1}, "rev-vdW-DF2 against r²SCAN+rVV10": {"on_each_member's_sign": {"agree": 2, "disagree": 0}, "on_each_pair's_order": {"agree": 1, "disagree": 0}, "mean_difference": -0.04, "mean_absolute_difference_as_percent_of_the_mean_size": 2.5, "mean_absolute_difference_in_changes_between_members_as_percent_of_their_mean_size": 9.1}, "RPBE against r²SCAN+rVV10": {"on_each_member's_sign": {"agree": 2, "disagree": 0}, "on_each_pair's_order": {"agree": 0, "disagree": 0, "too_close_to_tell": 1}, "mean_difference": 0.025, "mean_absolute_difference_as_percent_of_the_mean_size": 7.2, "mean_absolute_difference_in_changes_between_members_as_percent_of_their_mean_size": 104.5}, "ωB97M-V on a cluster against r²SCAN+rVV10": {"on_each_member's_sign": {"agree": 2, "disagree": 0}, "on_each_pair's_order": {"agree": 1, "disagree": 0}, "mean_difference": 0.19, "mean_absolute_difference_as_percent_of_the_mean_size": 11.9, "mean_absolute_difference_in_changes_between_members_as_percent_of_their_mean_size": 9.1}}}, {"quantity": "the saddle's energy from the gas, in eV", "methods_and_checks": ["Plane-wave PAW DFT on slabs in VASP 6.6.1, with no zero-point terms. A learned potential proposed the structures, r²SCAN+rVV10 converged them, and any other method is a single point on those. This sort of step missed our check against measurements. Against 4 measured apparent activation energies, of silanes with silica's OH and of water with Al–CH₃, with zero-point terms added, r²SCAN+rVV10 was off by 0.27 eV on average (31% of their mean size), and too low in 2. On the same structures the error was 0.26 eV (30%) in HSE06-D3(BJ), 0.28 eV (33%) in rev-vdW-DF2, 0.48 eV (56%) in RPBE. Of 5 differences over 0.3 eV between those cases, r²SCAN+rVV10 had the right sign in 3, and was off by 0.45 eV (55%) on average. One reference was measured in supercritical CO₂, and one is our slope through two measured rates. No barrier of a metal precursor, or on a nitride, was checked. As a rough test of energies, one molecule's ligand exchanges in r²SCAN+rVV10 released this share of a whole cycle's measured heat, which includes the film's condensation: 72% for Al₂O₃. These checks, and any counts of repeated searches, are from calculations in our DFT code, another code. On our DFT code's structures for 81 cases, VASP's barriers and energies differed from that code's by a mean 0.016 eV in r²SCAN+rVV10 (1.4% of their mean size), by 0.009 eV or less in HSE06-D3(BJ) and RPBE (under 1%), and by 0.031 eV in rev-vdW-DF2 (3%). In the 38 quickest of 64 cases that were repeated whole, r²SCAN+rVV10's values differed by a median 0.013 eV (1%). But three of those searches ended with another path or site, and had values up to fourfold, or 1.5 eV, apart. RPBE has no dispersion term, so can put a state that dispersion binds, as it does a large adsorbed molecule, far too high. The methods' agreement is therefore also counted without it. A value “on a cluster” is a hybrid's on the slab, corrected to the named method on a cluster that is cut from it, and so isn't independent of that hybrid's."], "members": [{"member": "Et", "r²SCAN+rVV10": 1.12, "CCSD(T) on a cluster": 1.37, "HSE06-D3(BJ)": 1.2, "rev-vdW-DF2": 1.1, "RPBE": 1.54, "ωB97M-V on a cluster": 1.35}, {"member": "Me", "r²SCAN+rVV10": 0.9, "HSE06-D3(BJ)": 1.01, "rev-vdW-DF2": 0.92, "RPBE": 1.34, "ωB97M-V on a cluster": 1.16}], "agreement": {"margin": 0.03, "all methods but CCSD(T) on a cluster and RPBE and ωB97M-V on a cluster": {"on_each_member's_sign": {"agree": 2, "disagree": 0}, "on_each_pair's_order": {"agree": 1, "disagree": 0}}, "all methods": {"on_each_member's_sign": {"agree": 2, "disagree": 0}, "on_each_pair's_order": {"agree": 1, "disagree": 0}}, "HSE06-D3(BJ) against r²SCAN+rVV10": {"on_each_member's_sign": {"agree": 2, "disagree": 0}, "on_each_pair's_order": {"agree": 1, "disagree": 0}, "mean_difference": 0.095, "mean_absolute_difference_as_percent_of_the_mean_size": 9.4, "mean_absolute_difference_in_changes_between_members_as_percent_of_their_mean_size": 13.6}, "rev-vdW-DF2 against r²SCAN+rVV10": {"on_each_member's_sign": {"agree": 2, "disagree": 0}, "on_each_pair's_order": {"agree": 1, "disagree": 0}, "mean_difference": 0.0, "mean_absolute_difference_as_percent_of_the_mean_size": 2.0, "mean_absolute_difference_in_changes_between_members_as_percent_of_their_mean_size": 18.2}, "RPBE against r²SCAN+rVV10": {"on_each_member's_sign": {"agree": 2, "disagree": 0}, "on_each_pair's_order": {"agree": 1, "disagree": 0}, "mean_difference": 0.43, "mean_absolute_difference_as_percent_of_the_mean_size": 42.6, "mean_absolute_difference_in_changes_between_members_as_percent_of_their_mean_size": 9.1}, "ωB97M-V on a cluster against r²SCAN+rVV10": {"on_each_member's_sign": {"agree": 2, "disagree": 0}, "on_each_pair's_order": {"agree": 1, "disagree": 0}, "mean_difference": 0.245, "mean_absolute_difference_as_percent_of_the_mean_size": 24.3, "mean_absolute_difference_in_changes_between_members_as_percent_of_their_mean_size": 13.6}}}, {"quantity": "the adsorption energy, in eV", "methods_and_checks": ["Plane-wave PAW DFT on slabs in VASP 6.6.1, with no zero-point terms. A learned potential proposed the structures, r²SCAN+rVV10 converged them, and any other method is a single point on those. This sort of step missed our check against measurements. Against 4 measured apparent activation energies, of silanes with silica's OH and of water with Al–CH₃, with zero-point terms added, r²SCAN+rVV10 was off by 0.27 eV on average (31% of their mean size), and too low in 2. On the same structures the error was 0.26 eV (30%) in HSE06-D3(BJ), 0.28 eV (33%) in rev-vdW-DF2, 0.48 eV (56%) in RPBE. Of 5 differences over 0.3 eV between those cases, r²SCAN+rVV10 had the right sign in 3, and was off by 0.45 eV (55%) on average. One reference was measured in supercritical CO₂, and one is our slope through two measured rates. No barrier of a metal precursor, or on a nitride, was checked. As a rough test of energies, one molecule's ligand exchanges in r²SCAN+rVV10 released this share of a whole cycle's measured heat, which includes the film's condensation: 72% for Al₂O₃. These checks, and any counts of repeated searches, are from calculations in our DFT code, another code. On our DFT code's structures for 81 cases, VASP's barriers and energies differed from that code's by a mean 0.016 eV in r²SCAN+rVV10 (1.4% of their mean size), by 0.009 eV or less in HSE06-D3(BJ) and RPBE (under 1%), and by 0.031 eV in rev-vdW-DF2 (3%). In the 38 quickest of 64 cases that were repeated whole, r²SCAN+rVV10's values differed by a median 0.013 eV (1%). But three of those searches ended with another path or site, and had values up to fourfold, or 1.5 eV, apart. RPBE has no dispersion term, so can put a state that dispersion binds, as it does a large adsorbed molecule, far too high. The methods' agreement is therefore also counted without it. A value “on a cluster” is a hybrid's on the slab, corrected to the named method on a cluster that is cut from it, and so isn't independent of that hybrid's."], "members": [{"member": "Et", "r²SCAN+rVV10": -0.59, "CCSD(T) on a cluster": -0.55, "HSE06-D3(BJ)": -0.57, "rev-vdW-DF2": -0.55, "RPBE": -0.07, "ωB97M-V on a cluster": -0.54}, {"member": "Me", "r²SCAN+rVV10": -0.58, "HSE06-D3(BJ)": -0.55, "rev-vdW-DF2": -0.54, "RPBE": -0.08, "ωB97M-V on a cluster": -0.53}], "agreement": {"margin": 0.03, "all methods but CCSD(T) on a cluster and RPBE and ωB97M-V on a cluster": {"on_each_member's_sign": {"agree": 2, "disagree": 0}, "on_each_pair's_order": {"agree": 0, "disagree": 0, "too_close_to_tell": 1}}, "all methods": {"on_each_member's_sign": {"agree": 2, "disagree": 0}, "on_each_pair's_order": {"agree": 0, "disagree": 0, "too_close_to_tell": 1}}, "HSE06-D3(BJ) against r²SCAN+rVV10": {"on_each_member's_sign": {"agree": 2, "disagree": 0}, "on_each_pair's_order": {"agree": 0, "disagree": 0, "too_close_to_tell": 1}, "mean_difference": 0.025, "mean_absolute_difference_as_percent_of_the_mean_size": 4.3, "mean_absolute_difference_in_changes_between_members_as_percent_of_their_mean_size": null}, "rev-vdW-DF2 against r²SCAN+rVV10": {"on_each_member's_sign": {"agree": 2, "disagree": 0}, "on_each_pair's_order": {"agree": 0, "disagree": 0, "too_close_to_tell": 1}, "mean_difference": 0.04, "mean_absolute_difference_as_percent_of_the_mean_size": 6.8, "mean_absolute_difference_in_changes_between_members_as_percent_of_their_mean_size": null}, "RPBE against r²SCAN+rVV10": {"on_each_member's_sign": {"agree": 2, "disagree": 0}, "on_each_pair's_order": {"agree": 0, "disagree": 0, "too_close_to_tell": 1}, "mean_difference": 0.51, "mean_absolute_difference_as_percent_of_the_mean_size": 87.2, "mean_absolute_difference_in_changes_between_members_as_percent_of_their_mean_size": null}, "ωB97M-V on a cluster against r²SCAN+rVV10": {"on_each_member's_sign": {"agree": 2, "disagree": 0}, "on_each_pair's_order": {"agree": 0, "disagree": 0, "too_close_to_tell": 1}, "mean_difference": 0.05, "mean_absolute_difference_as_percent_of_the_mean_size": 8.5, "mean_absolute_difference_in_changes_between_members_as_percent_of_their_mean_size": null}}}, {"quantity": "the reaction energy, in eV", "methods_and_checks": ["Plane-wave PAW DFT on slabs in VASP 6.6.1, with no zero-point terms. A learned potential proposed the structures, r²SCAN+rVV10 converged them, and any other method is a single point on those. This sort of step missed our check against measurements. Against 4 measured apparent activation energies, of silanes with silica's OH and of water with Al–CH₃, with zero-point terms added, r²SCAN+rVV10 was off by 0.27 eV on average (31% of their mean size), and too low in 2. On the same structures the error was 0.26 eV (30%) in HSE06-D3(BJ), 0.28 eV (33%) in rev-vdW-DF2, 0.48 eV (56%) in RPBE. Of 5 differences over 0.3 eV between those cases, r²SCAN+rVV10 had the right sign in 3, and was off by 0.45 eV (55%) on average. One reference was measured in supercritical CO₂, and one is our slope through two measured rates. No barrier of a metal precursor, or on a nitride, was checked. As a rough test of energies, one molecule's ligand exchanges in r²SCAN+rVV10 released this share of a whole cycle's measured heat, which includes the film's condensation: 72% for Al₂O₃. These checks, and any counts of repeated searches, are from calculations in our DFT code, another code. On our DFT code's structures for 81 cases, VASP's barriers and energies differed from that code's by a mean 0.016 eV in r²SCAN+rVV10 (1.4% of their mean size), by 0.009 eV or less in HSE06-D3(BJ) and RPBE (under 1%), and by 0.031 eV in rev-vdW-DF2 (3%). In the 38 quickest of 64 cases that were repeated whole, r²SCAN+rVV10's values differed by a median 0.013 eV (1%). But three of those searches ended with another path or site, and had values up to fourfold, or 1.5 eV, apart. RPBE has no dispersion term, so can put a state that dispersion binds, as it does a large adsorbed molecule, far too high. The methods' agreement is therefore also counted without it. A value “on a cluster” is a hybrid's on the slab, corrected to the named method on a cluster that is cut from it, and so isn't independent of that hybrid's."], "members": [{"member": "Et", "r²SCAN+rVV10": -1.1, "HSE06-D3(BJ)": -0.98, "rev-vdW-DF2": -1.04, "RPBE": -1.06}, {"member": "Me", "r²SCAN+rVV10": -1.16, "HSE06-D3(BJ)": -1.03, "rev-vdW-DF2": -1.1, "RPBE": -0.88}], "agreement": {"margin": 0.03, "all methods but RPBE": {"on_each_member's_sign": {"agree": 2, "disagree": 0}, "on_each_pair's_order": {"agree": 1, "disagree": 0}}, "all methods": {"on_each_member's_sign": {"agree": 2, "disagree": 0}, "on_each_pair's_order": {"agree": 0, "disagree": 1}}, "HSE06-D3(BJ) against r²SCAN+rVV10": {"on_each_member's_sign": {"agree": 2, "disagree": 0}, "on_each_pair's_order": {"agree": 1, "disagree": 0}, "mean_difference": 0.125, "mean_absolute_difference_as_percent_of_the_mean_size": 11.1, "mean_absolute_difference_in_changes_between_members_as_percent_of_their_mean_size": 16.7}, "rev-vdW-DF2 against r²SCAN+rVV10": {"on_each_member's_sign": {"agree": 2, "disagree": 0}, "on_each_pair's_order": {"agree": 1, "disagree": 0}, "mean_difference": 0.06, "mean_absolute_difference_as_percent_of_the_mean_size": 5.3, "mean_absolute_difference_in_changes_between_members_as_percent_of_their_mean_size": 0.0}, "RPBE against r²SCAN+rVV10": {"on_each_member's_sign": {"agree": 2, "disagree": 0}, "on_each_pair's_order": {"agree": 0, "disagree": 1}, "mean_difference": 0.16, "mean_absolute_difference_as_percent_of_the_mean_size": 14.2, "mean_absolute_difference_in_changes_between_members_as_percent_of_their_mean_size": 400.0}}}]}